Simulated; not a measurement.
{"formula": "Cd4Al6O12S", "space_group": "I-43m", "property": "Seebeck coefficient against doping and temperature", "of": {"carriers": "holes"}, "method": {"name": "Boltzmann equation at a constant relaxation time, on r²SCAN's bands with spin–orbit coupling", "program": "The DFT code and BoltzTraP2 26.3.1", "known_error": "In our only tests with gaps over 1 eV in r²SCAN, on three oxides and TiCoSb, whose gaps reach 2.2 eV, it fell short of all 14 measured coefficients, typically by a third."}, "notes": ["BoltzTraP2 interpolated the bands from 37 k-points that symmetry leaves distinct, and misses further points near the edges by about 3 meV.", "Each mass is that of one parabolic band with as many holes and the same conductivity or Seebeck coefficient.", "While one sign of carrier conducts, the coefficient depends on how the relaxation time changes with energy, and not on its length. The second set of values has scattering in proportion to the density of states, which in doped crystals missed measurements by more, nearly always falling short, and sometimes had the wrong sign.", "Doping only moves the Fermi level in the static crystal's bands, which is crude at 10²¹ per cm³. Phonon drag and polarons are left out, and whether the crystal can be so doped or so heated isn't calculated.", "The remaining notes are on the crystal's structure and ground state.", "The gap in r²SCAN is typically 20 to 30% too narrow, by our tests."], "caution": "Some of these results are doubtful; see the notes after them.", "structure": {"cell": {"a": 8.843}, "sites": [["Cd", "8c", 0.1659, 0.1659, 0.1659], ["Al", "12d", 0.25, 0.5, 0], ["O", "24g", 0.1404, 0.1404, 0.4126], ["S", "2a", 0, 0, 0]], "relaxed_in": "r²SCAN", "starting_structure": "a calculated one from the Materials Project"}, "values": {"net_doping_per_cm3": [1e+18, 1e+19, 1e+20, 1e+21], "seebeck_coefficient_microvolt_per_K": {"300 K": [864, 666, 468, 270], "600 K": [920, 722, 524, 325], "900 K": [945, 747, 549, 350]}, "seebeck_coefficient_with_scattering_by_density_of_states_microvolt_per_K": {"300 K": [874, 676, 478, 286], "600 K": [957, 758, 560, 362], "900 K": [978, 780, 581, 382]}, "conductivity_over_relaxation_time_1e18_per_ohm_m_s": {"300 K": [0.0014, 0.014, 0.14, 1.4], "600 K": [0.0012, 0.012, 0.12, 1.2], "900 K": [0.0011, 0.011, 0.11, 1.1]}, "fermi_level_below_the_valence_band_top_eV": {"300 K": [-0.21, -0.15, -0.09, -0.03], "600 K": [-0.46, -0.34, -0.22, -0.1], "900 K": [-0.72, -0.54, -0.36, -0.18]}, "conductivity_mass_in_electron_masses": {"300 K": [20, 20, 20, 21], "600 K": [24, 24, 24, 24], "900 K": [25, 25, 25, 25]}, "seebeck_mass_in_electron_masses": {"300 K": [18, 18, 18, 17], "600 K": [14, 14, 14, 13], "900 K": [11, 11, 11, 11]}, "highest_power_factor_over_relaxation_time_1e10_W_per_m_K2_s": {"300 K": 10, "600 K": 12, "900 K": 14}, "doping_at_that_power_factor_per_cm3": {"300 K": 1e+21, "600 K": 1e+21, "900 K": 1e+21}, "seebeck_coefficient_at_that_power_factor_microvolt_per_K": {"300 K": 270, "600 K": 325, "900 K": 350}, "gap_of_these_bands_eV": 3.36}, "ground_state": {"method": "r²SCAN", "program": "dft", "energy_above_hull_meV_per_atom": 0, "magnetic_order": "none"}, "notes_on_the_results": {"notes": ["The holes are so heavy that they may hop rather than move in bands, which the calculation assumes.", "The bands have a gap of 3.36 eV, against a gap of 3.37 eV without spin–orbit coupling.", "Within 0.3 eV of their top, the valence bands have maxima at H (one valley, shared by 3 bands), at P (2 valleys, 0.04 eV lower), at P (2 valleys, 0.06 eV lower), at Γ (one valley, 0.07 eV lower) and further off at other points. Valleys with a barrier of under 15 meV between them count as one.", "The highest power factor is sought among the dopings of 10¹⁷ to 10²¹ per cm³ that give the coefficient the carriers' own sign, and leave the Fermi level within 0.5 eV of the gap. At 300, 600 and 900 K it is still rising at one of those limits."]}, "run_times": {"this_property": ["r²SCAN+SOC single point with band energies, 3 runs (23 atoms, 3×3×3 k-mesh): from 15 s (bands at 8 k-points) to 29 s (bands at 10 k-points) on 16 vCPUs, summing to 69 s.", "BoltzTraP2, band interpolation and Boltzmann transport (23 atoms, 38 bands, 37 irreducible k-points): 9 s on 4 vCPUs (AMD EPYC).", "BoltzTraP2, band interpolation and search for valleys (23 atoms, 38 bands, 37 irreducible k-points): 2 s on 4 vCPUs (AMD EPYC).", "Together these used 19 vCPU-minutes."]}}